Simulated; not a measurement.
{"formula": "Na2Ca(SO4)2", "space_group": "C2/c", "property": "phonon spectrum", "method": {"name": "harmonic phonons by finite displacements in r²SCAN", "program": "The DFT code for the forces and phonopy 4.13 for the interpolation, with our own scripts for the force constants and sums", "known_error": "In our tests of r²SCAN on insulators without moments, the highest optical frequency at Γ, without any longitudinal shift, was typically 1.3% from the measured one (91 crystals) and the entropy at 298 K 1.2% (62), with nine in ten within about 6 and 4%, but one soft polar mode was 30% too low."}, "notes": ["The force constants are from frozen waves at 6 distinct wavevectors, on a superlattice that is at least 13 Å across.", "The LO–TO splitting is from Born charges and ε∞ found by perturbation theory with r²SCAN.", "The optical frequencies at Γ are without the shift of the longitudinal modes.", "The sums over the modes are given whether or not the crystal survives to each temperature, and leave out anharmonicity and thermal expansion.", "An instability between the calculated wavevectors could be missed, as could a weak one to a uniform strain.", "The Debye temperature is that of a Debye spectrum with the same mean frequency, and can lie far from the usual one, which rests on the sound waves.", "The dispersion's lines are in the reciprocal axes of the conventional cell, and run from Γ up to the wave that doubles the primitive cell. A point with * is interpolated, which is least sure for the lowest branches, and can make a real mode imaginary. At ζ = 0 the longitudinal modes have their shift for that direction.", "Wavevectors q are in the reciprocal axes of the conventional cell.", "The remaining notes are on the crystal's structure and ground state.", "The gap in r²SCAN is typically 20 to 30% too narrow, by our tests."], "structure": {"cell": {"a": 10.04, "b": 8.278, "c": 8.473, "beta": 111.32}, "sites": [["Na", "8f", 0.1402, 0.0526, 0.4353], ["Ca", "4e", 0, 0.5604, 0.25], ["S", "8f", 0.1852, 0.285, 0.1891], ["O", "8f", 0.1134, 0.128, 0.1331], ["O", "8f", 0.1241, 0.4139, 0.0615], ["O", "8f", 0.1597, 0.2278, 0.7748], ["O", "8f", 0.1616, 0.3354, 0.3455]], "relaxed_in": "r²SCAN", "starting_structure": "a measured one from the Crystallography Open Database"}, "values": {"has_imaginary_modes": false, "highest_frequency_cm-1": 1222, "optical_frequencies_at_gamma_cm-1": [77, 78, 94, 98, 100, 102, 111, 112, 113, 123, 124, 130, 131, 134, 134, 136, 139, 139, 145, 155, 158, 158, 162, 170, 179, 190, 192, 196, 199, 207, 220, 226, 230, 234, 235, 270, 271, 281, 287, 436, 442, 443, 448, 466, 470, 482, 489, 592, 597, 605, 611, 618, 625, 626, 626, 635, 637, 639, 641, 989, 991, 992, 994, 1077, 1098, 1099, 1119, 1124, 1127, 1139, 1148, 1152, 1153, 1153, 1165], "highest_longitudinal_frequency_at_gamma_cm-1": 1221, "frequencies_at_zone_boundary_cm-1": {"q = (0, 0, 1/2)": [54, 54, 70, 70, 86, 86, 91, 91, 96, 96, 108, 108, 122, 122, 125, 125, 134, 134, 138, 138, 142, 142, 157, 157, 169, 169, 180, 180, 187, 187, 198, 198, 207, 207, 234, 234, 256, 256, 276, 276, 288, 288, 438, 438, 446, 446, 467, 467, 487, 487, 600, 600, 609, 609, 622, 622, 626, 626, 636, 636, 640, 640, 990, 990, 993, 993, 1099, 1099, 1118, 1118, 1128, 1128, 1142, 1142, 1157, 1157, 1175, 1175], "q = (1/2, 1/2, 1/2)": [55, 63, 74, 78, 83, 85, 87, 92, 104, 108, 109, 114, 120, 124, 127, 128, 130, 134, 135, 144, 148, 157, 171, 171, 172, 174, 183, 183, 188, 199, 200, 206, 218, 229, 231, 237, 237, 245, 265, 271, 280, 288, 440, 440, 441, 448, 468, 474, 478, 483, 596, 599, 604, 608, 621, 623, 630, 632, 636, 637, 641, 642, 990, 991, 992, 993, 1091, 1102, 1105, 1114, 1125, 1126, 1129, 1142, 1152, 1176, 1183, 1201], "q = (1, 0, 0)": [57, 62, 74, 77, 81, 98, 100, 104, 104, 108, 110, 110, 113, 122, 125, 132, 135, 136, 149, 151, 158, 165, 171, 171, 173, 174, 175, 194, 195, 204, 209, 216, 223, 225, 230, 233, 246, 246, 259, 274, 280, 284, 435, 442, 444, 447, 470, 475, 478, 478, 595, 597, 607, 607, 616, 622, 628, 630, 633, 635, 645, 647, 991, 991, 993, 993, 1089, 1092, 1099, 1114, 1116, 1121, 1125, 1139, 1143, 1175, 1200, 1222], "q = (1/2, 1/2, 0)": [63, 70, 72, 81, 84, 94, 95, 97, 100, 111, 115, 116, 122, 126, 127, 131, 133, 135, 135, 139, 145, 148, 158, 162, 166, 173, 174, 183, 187, 194, 205, 210, 225, 225, 230, 234, 240, 247, 272, 275, 282, 287, 438, 439, 444, 446, 472, 472, 479, 480, 594, 596, 607, 608, 622, 622, 631, 633, 635, 637, 642, 642, 989, 991, 993, 993, 1082, 1090, 1102, 1122, 1123, 1130, 1141, 1146, 1148, 1155, 1197, 1206], "q = (1, 0, 1/2)": [65, 65, 76, 76, 95, 95, 98, 98, 114, 114, 118, 118, 121, 121, 133, 133, 140, 140, 141, 141, 149, 149, 154, 154, 175, 175, 187, 187, 193, 193, 211, 211, 231, 231, 234, 234, 250, 250, 266, 266, 279, 279, 440, 440, 444, 444, 469, 469, 479, 479, 599, 599, 605, 605, 620, 620, 626, 626, 635, 635, 646, 646, 991, 991, 992, 992, 1087, 1087, 1111, 1111, 1118, 1118, 1128, 1128, 1177, 1177, 1199, 1199]}, "dispersion_cm-1": {"(ζ, 0, 0)": {"ζ = 0": [0, 0, 0, 77, 79, 94, 98, 100, 102, 111, 112, 113, 123, 124, 130, 131, 134, 134, 136, 139, 145, 155, 158, 158, 158, 169, 170, 185, 192, 192, 196, 199, 207, 220, 226, 230, 234, 235, 270, 281, 287, 333, 436, 442, 443, 448, 466, 470, 482, 489, 592, 597, 605, 611, 625, 626, 626, 630, 635, 637, 640, 641, 989, 991, 992, 994, 1077, 1098, 1099, 1119, 1124, 1139, 1145, 1152, 1153, 1153, 1165, 1222], "ζ = 1/2*": [42, 48, 73, 87, 90, 92, 92, 104, 108, 112, 112, 116, 118, 118, 121, 123, 129, 133, 142, 146, 151, 156, 161, 168, 171, 179, 185, 188, 190, 194, 199, 207, 208, 216, 224, 236, 236, 241, 268, 275, 283, 316, 438, 439, 443, 447, 470, 471, 477, 484, 594, 597, 606, 608, 620, 623, 627, 631, 635, 635, 643, 644, 990, 991, 992, 993, 1081, 1096, 1097, 1115, 1125, 1129, 1135, 1147, 1154, 1157, 1183, 1222], "ζ = 1": [57, 62, 74, 77, 81, 98, 100, 104, 104, 108, 110, 110, 113, 122, 125, 132, 135, 136, 149, 151, 158, 165, 171, 171, 173, 174, 175, 194, 195, 204, 209, 216, 223, 225, 230, 233, 246, 246, 259, 274, 280, 284, 435, 442, 444, 447, 470, 475, 478, 478, 595, 597, 607, 607, 616, 622, 628, 630, 633, 635, 645, 647, 991, 991, 993, 993, 1089, 1092, 1099, 1114, 1116, 1121, 1125, 1139, 1143, 1175, 1200, 1222]}, "(0, ζ, 0)": {"ζ = 0": [0, 0, 0, 77, 78, 94, 98, 100, 102, 112, 113, 116, 123, 127, 130, 131, 134, 134, 136, 139, 145, 149, 156, 158, 161, 162, 170, 179, 190, 192, 196, 199, 207, 224, 226, 230, 234, 244, 270, 271, 287, 338, 436, 442, 443, 448, 466, 470, 482, 490, 592, 598, 605, 611, 618, 626, 626, 631, 637, 639, 641, 646, 989, 991, 992, 994, 1077, 1098, 1103, 1119, 1127, 1139, 1148, 1152, 1153, 1153, 1165, 1211], "ζ = 1/2*": [59, 66, 77, 82, 87, 93, 98, 99, 107, 109, 114, 116, 124, 125, 126, 127, 132, 134, 137, 138, 148, 149, 161, 161, 167, 173, 179, 184, 192, 196, 200, 205, 207, 216, 226, 239, 242, 246, 259, 274, 282, 316, 435, 442, 445, 446, 467, 474, 480, 482, 593, 596, 607, 607, 618, 624, 633, 634, 634, 638, 640, 647, 989, 991, 992, 994, 1082, 1092, 1109, 1114, 1117, 1132, 1133, 1139, 1159, 1162, 1196, 1208], "ζ = 1": [57, 62, 74, 77, 81, 98, 100, 104, 104, 108, 110, 110, 113, 122, 125, 132, 135, 136, 149, 151, 158, 165, 171, 171, 173, 174, 175, 194, 195, 204, 209, 216, 223, 225, 230, 233, 246, 246, 259, 274, 280, 284, 435, 442, 444, 447, 470, 475, 478, 478, 595, 597, 607, 607, 616, 622, 628, 630, 633, 635, 645, 647, 991, 991, 993, 993, 1089, 1092, 1099, 1114, 1116, 1121, 1125, 1139, 1143, 1175, 1200, 1222]}, "(0, 0, ζ)": {"ζ = 0": [0, 0, 0, 77, 81, 94, 98, 100, 102, 111, 112, 113, 123, 124, 130, 134, 134, 136, 137, 139, 145, 155, 156, 158, 158, 169, 170, 179, 192, 196, 199, 202, 207, 220, 226, 234, 235, 257, 270, 281, 287, 292, 436, 442, 443, 448, 466, 470, 482, 489, 597, 605, 605, 611, 618, 625, 626, 626, 635, 637, 640, 641, 989, 991, 992, 994, 1098, 1099, 1116, 1119, 1124, 1139, 1144, 1152, 1153, 1153, 1165, 1180], "ζ = 1/4*": [28, 37, 53, 73, 79, 90, 93, 97, 104, 108, 109, 113, 114, 126, 126, 131, 134, 134, 137, 138, 144, 147, 153, 162, 167, 171, 177, 178, 190, 192, 195, 195, 210, 216, 230, 235, 245, 258, 271, 283, 283, 291, 436, 441, 444, 447, 466, 468, 484, 489, 598, 602, 607, 610, 619, 624, 626, 626, 635, 637, 640, 641, 989, 991, 992, 994, 1099, 1099, 1117, 1118, 1125, 1135, 1142, 1147, 1155, 1156, 1169, 1178], "ζ = 1/2": [54, 54, 70, 70, 86, 86, 91, 91, 96, 96, 108, 108, 122, 122, 125, 125, 134, 134, 138, 138, 142, 142, 157, 157, 169, 169, 180, 180, 187, 187, 198, 198, 207, 207, 234, 234, 256, 256, 276, 276, 288, 288, 438, 438, 446, 446, 467, 467, 487, 487, 600, 600, 609, 609, 622, 622, 626, 626, 636, 636, 640, 640, 990, 990, 993, 993, 1099, 1099, 1118, 1118, 1128, 1128, 1142, 1142, 1157, 1157, 1175, 1175]}}, "density_of_states": {"bin_width_cm-1": 100, "percent_of_modes": [10, 29, 14, 0, 10, 2, 13, 0, 0, 5, 2, 12, 1]}, "mean_frequency_cm-1": 455, "mean_frequency_by_element_cm-1": {"Na": 166, "Ca": 204, "S": 686, "O": 501}, "debye_temperature_of_the_mean_frequency_K": 873, "widest_gap_cm-1": 342, "branch_groups": [{"branches": 42, "range_cm-1": [0, 338], "kinetic_energy_percent": {"O": 48, "Na": 28, "Ca": 14}}, {"branches": 4, "range_cm-1": [435, 448], "kinetic_energy_percent": {"O": 99}}, {"branches": 4, "range_cm-1": [466, 490], "kinetic_energy_percent": {"O": 99}}, {"branches": 12, "range_cm-1": [592, 647], "kinetic_energy_percent": {"O": 79, "S": 21}}, {"branches": 4, "range_cm-1": [989, 995], "kinetic_energy_percent": {"O": 100}}, {"branches": 12, "range_cm-1": [1077, 1222], "kinetic_energy_percent": {"O": 55, "S": 44}}], "zero_point_energy_meV_per_atom": 84.6, "vibrational_free_energy_meV_per_atom": {"50 K": 84, "100 K": 82, "200 K": 72, "298 K": 54, "600 K": -33, "1000 K": -199}, "vibrational_entropy_J_per_K_mol_atoms": {"50 K": 1.7, "100 K": 6.2, "200 K": 14.1, "298 K": 20.3, "600 K": 34.0, "1000 K": 45.6}, "isochoric_heat_capacity_J_per_K_mol_atoms": {"50 K": 3.9, "100 K": 8.9, "200 K": 14.0, "298 K": 17.1, "600 K": 21.7, "1000 K": 23.6}, "isochoric_specific_heat_at_298_K_J_per_g_K": 0.797, "mean_on_site_force_constant_N_per_m": {"Na": 43, "Ca": 119, "S": 1258, "O": 361}, "rms_displacement_along_one_axis_at_298_K_Å": {"Na": 0.141, "Ca": 0.098, "S": 0.092, "O": 0.125}, "rms_displacement_along_one_axis_at_0_K_Å": {"Na": 0.072, "Ca": 0.051, "S": 0.045, "O": 0.066}, "rms_displacement_by_axis_at_298_K_Å": {"Na": {"a": 0.139, "b": 0.152, "c": 0.141}, "Ca": {"a": 0.097, "b": 0.086, "c": 0.115}, "S": {"a": 0.095, "b": 0.086, "c": 0.095}, "O": {"a": 0.128, "b": 0.116, "c": 0.129}}}, "ground_state": {"method": "r²SCAN", "program": "dft", "energy_above_hull_meV_per_atom": 0, "magnetic_order": "none"}, "notes_on_the_results": {"notes": ["The zone's boundary is listed only where a wave doubles the cell. The softest mode there has 48% of its kinetic energy on O, 22% on S, 16% on Ca and 14% on Na, and moves the atoms mostly along a. O moves furthest."]}, "run_times": {"this_property": ["r²SCAN single point, 182 runs: from 9 s (26 atoms, 4×4×4 k-mesh) to 43 s (52 atoms, 32 k-points) on 16 vCPUs, summing to 69 min.", "r²SCAN DFPT permittivity and Born charges with their ground state (26 atoms, 32 k-points, further k-points of its own for the field's response): 17 s on 16 vCPUs (AMD EPYC).", "phonopy, phonon spectrum and thermal properties from given force constants (26 atoms): 8 s on 4 vCPUs (AMD EPYC).", "phonopy, phonon density of states from given force constants (26 atoms): 3 s on 4 vCPUs (AMD EPYC).", "phonopy, phonon dispersion from given force constants (26 atoms): 2 s on 4 vCPUs (AMD EPYC).", "Together these used 19 vCPU-hours."]}}